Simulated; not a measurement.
{"formula": "SiS1.5Se0.5", "space_group": "Ibam", "property": "random alloy", "of": {"alloy": "Si(S1-xSex)2", "x": 0.25}, "method": {"name": "r²SCAN+rVV10 on a special quasirandom cell of 108 atoms, at 0 K and without the entropy of mixing; the gap is HSE06's without spin–orbit coupling, self-consistent on one k-point, plus what a dense mesh adds in the end members, and with degenerate band edges averaged", "program": "The DFT code, and icet 4.0 for the arrangement", "known_error": "In our tests on 150 semiconductors to which it gave 1 to 4 eV, HSE06 missed the measured gap by 0.3 eV on average, and was up to about 1 eV too narrow in ionic ones; in 15 alloys, mostly of tetrahedral semiconductors, its bowing was 0.2 eV off on average."}, "notes": ["The distances are means over each shared site's 2 nearest atoms.", "The formation energy is relative to diamond Si, trigonal Se and orthorhombic S₈.", "Our list of phases has no other structure of this formula, so none was compared.", "Coordinates of k are in the reciprocal axes of the conventional cell."], "values": {"band_gap_eV": 3.43, "band_gap_with_spin_orbit_eV": 3.43, "gap_type": "indirect", "valence_top_at": "near k = (0.55, 0, 0)", "conduction_bottom_at": "near k = (0, 1, 0.17)", "least_direct_gap_eV": 3.75, "gaps_to_the_conduction_edge_at_other_points_eV": {"zone-boundary point k = (0, 1, 0)": 3.44}, "bowing_at_this_x_eV": 0.72, "end_members_gaps_in_this_structure_eV": {"SiS2": 3.84, "SiSe2": 2.64}, "mixing_energy_meV_per_atom": 3.2, "interaction_parameter_eV_per_shared_site": 0.025, "formation_energy_eV_per_atom": -0.679, "density_g_per_cm3": 2.52, "volume_Å3_per_atom": 25.36, "volume_above_vegards_law_percent": 0.6, "mean_nearest_neighbour_distances_Å": {"Si–S": 2.14, "Si–Se": 2.27}}, "structure": {"cell": {"a": 5.619, "b": 9.672, "c": 5.599}, "sites": [["Si", "4a", 0, 0, 0.25], [{"S": 0.75, "Se": 0.25}, "8j", 0.212, 0.1191, 0]], "relaxed_in": "r²SCAN+rVV10", "starting_structure": "one between the relaxed SiS2 and SiSe2, both begun in the structure of SiS2, which is a measured one from the Crystallography Open Database"}, "ground_state": {"method": "r²SCAN+rVV10", "program": "dft", "energy_above_hull_meV_per_atom": 12}, "notes_on_the_results": {"notes": ["The bowing is of the gap from near k = (0.55, 0, 0) to near k = (0, 1, 0.17), which is 3.84 eV in SiS2 and 2.72 in SiSe2.", "Among measured and predicted phases the hull is of SiS2 (P2_1/c) and SiSe2 (P2_1/c), and lies 9 meV per atom below the end members in this structure, from which the mixing energy is taken.", "The structure is the supercell's average, in SiS2's symmetry, and the atoms lie up to 0.23 Å from its sites. A learned potential took the relaxation's first steps, and DFT finished it.", "The SiS₂ on the hull lies 7 meV per atom below a measured form, which is in space group Ibam (COD 1010272).", "The SiSe₂ on the hull lies 15 meV per atom below a measured form, which is in space group Ibam (COD 2107125)."]}, "run_times": {"this_property": ["r²SCAN+rVV10 single point, 4 runs (6 atoms): from 4 s (72 k-points, spin-polarised) to 11 s (144 k-points) on 4 vCPUs (AMD EPYC), summing to 32 s.", "r²SCAN+rVV10 relaxation, 4 runs (6 atoms): from 5 s (245 k-points, 2 steps) to 13 s (72 k-points, 10 steps) on 4 vCPUs (AMD EPYC), summing to 31 s.", "r²SCAN+rVV10 relaxation, 2 runs: 7 s (6 atoms, 245 k-points, 2 steps) and 2.1 min (108 atoms, 2×2×2 k-mesh, 6 steps) on 16 vCPUs (AMD EPYC).", "r²SCAN+rVV10 single point with band energies, 6 runs (6 atoms): from 4 s (72 k-points, bands at 11 k-points) to 8 s (72 k-points, bands at 78 k-points) on 4 vCPUs (AMD EPYC), summing to 34 s.", "r²SCAN+rVV10 single point with band energies (108 atoms, 1 k-point, bands at 4 k-points): 39 s on 16 vCPUs (AMD EPYC).", "The learned potential PET-MAD, first guess at the structure, which DFT may not use (6 atoms): 12 s on 4 vCPUs (AMD EPYC).", "The learned potential PET-MAD, relaxations of the shaken end members, with the choice of their supercell (108 atoms): 2.9 min on 4 vCPUs (AMD EPYC).", "HSE06 single point with band energies, 4 runs (6 atoms, bands at 5 k-points): from 7 s (32 k-points) to 19 s (18 k-points) on 16 vCPUs (AMD EPYC), summing to 51 s.", "icet and the learned potential PET-MAD, search for a special quasirandom structure, and its relaxation to start DFT from (108 atoms): 85 s on 4 vCPUs (Intel Xeon).", "r²SCAN+rVV10+SOC single point with band energies, 2 runs (6 atoms, 18 k-points, bands at 5 k-points): 7 to 10 s each on 4 vCPUs (AMD EPYC).", "HSE06 single point with unfolded bands (108 atoms, 1 k-point, bands at 3 k-points): 13 min on 32 vCPUs (AMD EPYC).", "Together these used 8.2 vCPU-hours.", "Its runs, timed or not, include those on its pure end members."]}}